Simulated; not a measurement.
{"formula": "SrCa2YPd", "space_group": "P4/mmm", "property": "optical response and colour of a metal", "method": {"name": "r²SCAN", "program": "dft", "known_error": "In our tests on 21 metals, its reflectance near 633 nm missed the measured one by 4 percentage points in the median, but by 19 to 28 in copper, TiN and AuAl₂, and in an earlier test by 38 in VN."}, "notes": ["The spectrum is that of independent particles, without local fields or spin–orbit coupling. The free electrons' damping isn't calculated, but taken as 0.1 eV. The transitions between bands are smeared by 0.1 eV, and their lifetimes, which would smooth peaks and dips, are left out.", "A reflectance is a flat surface's at normal incidence, and the colour is that of its mirror reflection in daylight. They and ε are means over polarisations. The film is free-standing and has that mean ε, and the sunlight is AM1.5G. The sphere is far smaller than the wavelength, and a value for a range is a mean over photon energy. The dip is the lowest clear local minimum from 390 to 750 nm, and its place is only rough.", "The lowest plasmon is taken as the first energy at which ε₁ rises through zero with an ε₂ under 2, or under 5 if that zero is sharp. The strongest peak of energy loss can lie far higher. Over 8 eV ε₁ often grazes zero, so the plasmon can be many eV wide, and another zero could have counted. Its energy hasn't been tested against measurement."], "values": {"unscreened_plasma_energy_of_free_electrons_eV": 2.63, "least_unscreened_plasma_energy_over_polarisations_eV": 2.4, "polarisation_of_plasmon_and_onset": "along c", "lowest_plasmon_eV": 9.68, "interband_onset_eV": null, "reflectance_percent": {"450 nm": 58, "550 nm": 65, "633 nm": 65, "650 nm": 63}, "permittivity_at_633_nm": {"ε1": -9.4, "ε2": 12}, "dip_in_reflectance": {"wavelength_nm": 690, "reflectance_percent": 61}, "interband_ε2": {"0.5 eV": 55, "0.75 eV": 44, "1 eV": 33, "1.25 eV": 22, "1.5 eV": 16, "2 eV": 11, "3 eV": 3.4, "5 eV": 2.8}, "plasmonic_quality_−ε1/ε2_at_633_nm": 0.79, "colour_CIELAB": {"L*": 84, "a*": -1, "b*": 6, "C*": 7}, "sunlight_absorbed_by_an_opaque_piece_percent": 37, "daylight_through_a_10_nm_film_percent": 45, "width_of_hyperbolic_range_eV": 0.0, "absorption_of_a_small_sphere_in_water_um2_per_um3": {"400 to 700 nm": 48, "700 to 1350 nm": 7.0}, "mean_interband_ε2_from_800_to_2500_nm": 32}, "structure": {"cell": {"a": 5.786, "c": 5.482}, "sites": [["Sr", "1a", 0, 0, 0], ["Ca", "2e", 0, 0.5, 0.5], ["Y", "1c", 0.5, 0.5, 0], ["Pd", "1d", 0.5, 0.5, 0.5]], "relaxed_in": "r²SCAN", "starting_structure": "a calculated one from the Alexandria database"}, "ground_state": {"method": "r²SCAN", "program": "dft", "energy_above_hull_meV_per_atom": 97, "magnetic_order": "none"}, "notes_on_the_results": {"notes": ["The free electrons' plasma energy is 2.63 eV (2.4 across c and 3.0 along c). The plasmon is given for light polarised along c, where the crystal conducts best. That polarisation's ε₁ first rises through zero at 0.50 eV, but with an ε₂ of 49 that is too damped to count as a plasmon. The lowest zero that is sharp, or has little loss, is the plasmon at 9.68 eV. By axis, the lowest plasmons are: 4.23 eV across c and none under 8 eV (a zero at 0.50 eV is too damped) along c.", "Up to 8 eV, the mean ε₂ of the transitions between bands has local peaks of 4.0 at 3.6 eV and 3.3 at 6.1 eV. For light polarised along c, the ε₂ of the transitions between bands is already over 1 at 0.3 eV, the lowest energy that is looked at, so no onset is given. A clear window, in which it stays under 1 just above the plasmon, is looked for only where the plasmon lies under 5 eV.", "At 633 nm, depending on the polarisation, it reflects 64% across c and 67% along c, a contrast of 3 points.", "Between 0.5 and 5 eV, a small sphere of it in water absorbs with its most prominent peak at 3.08 eV, where its cross-section for each volume is 92 μm² per μm³ and ε is −2.2 + 2.8i for the polarisation that absorbs most. The sphere's plasmon needs ε₁ near −3.5 and a small ε₂.", "From 4.24 eV to 6.09 eV, ε₁ is negative for one polarisation and positive for another, and that is the widest of several such stretches. But to count as hyperbolic it has to be larger in size than ε₂ in both, and no such range is 0.05 eV wide. Within that stretch it comes nearest at 5.80 eV, where ε is 0.97 + 2.8i across c and −0.78 + 2.0i along c."]}, "run_times": {"this_property": ["r²SCAN single point with independent-particle optics (5 atoms, 320 k-points, 80-point k-mesh for the optics, 105 bands, k·p interpolation between the k-points): 29 s on 4 vCPUs (AMD EPYC)."]}}